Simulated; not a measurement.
{"material": "Fe(110) on CaZrO₃(001) (orthorhombic perovskite structure)", "family": "metal films on oxides and halides", "design": {"metal": "Fe(110)", "substrate": "CaZrO3(001)"}, "interface": "Fe(110) on CaZrO₃(001) (orthorhombic perovskite structure)", "metal_structure": "bcc", "model": "A clean film on a clean face, at 0 K. It is strained to a common cell with at least six of its atoms to a layer, and never to a smaller one or a multiple of that, even where the two lattices match, so it usually meets the face at many different sites. The work of adhesion is the work to part them, or twice the metal's surface energy if that is less. The contact angle follows from it by the Young–Dupré equation.", "method": "r²SCAN+rVV10 with PAW at 450 eV, in the DFT code. The learned potential PET-MAD searched for the face's reconstruction and the film's placing, and DFT relaxed the lowest that it found, with the ceramic's lower half held and the film's outer layers rigid. There is no dipole correction. Each material's crystal and surface energy, and an insulator's band edges, were calculated once beforehand, and aren't among this design's timed runs.", "check_against_measurements": {"summary": "The work of adhesion was compared with published wetting, mostly read at second hand (Harding 1970, Ogino 1973, Li 1992, Gladkikh 2015, and others). Nearly all is of liquid drops, whose works were divided by 0.78, the median ratio of the liquids' measured tensions to the calculated surface energies. On 46 pairs, changes were 0.73 J/m² off, against 0.84 for predicting none, but changes of substrate alone were no better than predicting none, and Fe, Co and Ni on silica came out about 1 J/m² too low. So the least change is supported only for a change of metal. A single contact angle, fitted to all pairs, does better, at 0.60. Pairs that reacted in the laboratory were left out, though some are allowed here, such as Ti on MgO. The angle was not scored, and the height and the barrier are unchecked. Three pairs that were found later, on Y₂O₃ and BaTiO₃, were missed by 0.4 to 0.6 J/m², and leave those figures nearly as they are. Only 16 of the listed crystals were compared, so the rest are unchecked, as are films of Sb, Bi and compounds.", "properties": {"work of adhesion": {"bar": "missed, with an error in a change of 0.73 J/m² where at most 0.45 was allowed, and 73% of signs right where 80% were needed", "least_change_taken_as_resolved": "0.8 J/m²"}}, "failed": {"a work of adhesion's change between two substrates": "an error in a change of 0.68 J/m², against a bar of 0.45 and 0.60 for predicting no change"}}, "warnings": ["PET-MAD has no spin and distorts iron films, so this placing is little better than random. A defect left in the film can lower the work by about 0.25 J/m².", "The pair was screened for reactions by a potential with no spin, which can miss this metal's."], "caution": "Some of these results are doubtful; see the notes after them.", "work_of_adhesion_J_per_m2": 1.73, "work_to_part_J_per_m2": 1.73, "work_to_part_before_sides_relax_J_per_m2": 2.72, "work_to_part_by_PET_MAD_J_per_m2": 1.87, "given_back_as_sides_relax_J_per_m2": {"film": 0.09, "ceramic": 0.9}, "contact_angle_degrees": 113, "metal_surface_energy_J_per_m2": 2.84, "ceramic_surface_energy_mean_of_both_faces_J_per_m2": 1.5, "first_layer_above_highest_ceramic_atom_angstrom": 1.49, "first_layer_to_nearest_ceramic_atom": {"Fe–O": {"least_angstrom": 1.9, "mean_angstrom": 2.47, "film_atoms": 8, "film_atoms_near_the_least": 5, "near_means_within_angstrom": 0.35}, "Fe–Ca": {"least_angstrom": 2.85, "mean_angstrom": 3.45, "film_atoms": 8, "film_atoms_near_the_least": 2, "near_means_within_angstrom": 0.35}, "Fe–Zr": {"least_angstrom": 2.99, "mean_angstrom": 3.39, "film_atoms": 8, "film_atoms_near_the_least": 6, "near_means_within_angstrom": 0.35}}, "in_the_top_angstrom_of_a_cell_of_the_bare_face": "4 O, 2 Ca and 2 Zr", "area_angstrom2": 46.0, "film_principal_strains": [0.008, -0.0103], "angle_as_laid_between_film_shortest_in_plane_bond_and_face_shortest_repeat_degrees": 54.2, "k_mesh": [5, 3, 1], "electron_barrier_with_HSE06_edges_eV": 1.43, "ceramic_HSE06_gap_on_its_mesh_eV": 5.66, "barrier_range_over_the_middle_atoms_eV": 0.65, "barrier_definition": "The bulk's HSE06 conduction edge, lined up on the electrostatic potential at the slab's middle atoms, less the slab's r²SCAN+rVV10 Fermi level. The range is the span of those atoms' line-ups. That span is between single sites of a thin, relaxed slab, and isn't the mean's error. In 173 test designs the innermost atoms alone moved the mean by at most about 0.25 eV.", "bulk_HSE06_and_r2SCAN_edges_seconds_on_16_CPUs": 69, "crystals": ["CaZrO₃ is indexed in Pnma, with a = 5.755 Å, b = 7.991 Å, c = 5.565 Å, as DFT relaxed it. It started from the Crystallography Open Database's entry 1532747, which PET-MAD relaxed first."], "structure_relaxed_by_PET_MAD": {"cell_angstrom": [[5.755, 0.0, 0.0], [0.0, 7.991, 0.0], [0.0, 0.0, 28.483]], "elements": ["O", "O", "O", "Ca", "Zr", "Zr", "Ca", "O", "O", "O", "O", "O", "O", "Ca", "Zr", "Zr", "Ca", "O", "O", "O", "O", "O", "O", "Ca", "Zr", "Zr", "Ca", "O", "O", "O", "O", "O", "O", "Ca", "Zr", "Zr", "Ca", "O", "O", "O", "Fe", "Fe", "Fe", "Fe", "Fe", "Fe", "Fe", "Fe", "Fe", "Fe", "Fe", "Fe", "Fe", "Fe", "Fe", "Fe", "Fe", "Fe", "Fe", "Fe", "Fe", "Fe", "Fe", "Fe", "Fe", "Fe", "Fe", "Fe", "Fe", "Fe", "Fe", "Fe"], "positions_angstrom": [[4.909, 3.932, 5.5], [4.909, 0.064, 5.5], [2.657, 5.993, 5.687], [0.242, 1.998, 6.229], [3.162, 7.918, 6.335], [3.162, 4.067, 6.335], [0.3, 5.993, 6.01], [2.628, 1.997, 6.313], [1.221, 4.354, 7.431], [1.222, 7.632, 7.431], [3.927, 4.357, 8.133], [3.927, 7.628, 8.133], [5.479, 1.998, 8.465], [2.573, 5.993, 9.084], [0.063, 0.003, 9.065], [0.062, 3.992, 9.065], [3.201, 1.997, 9.221], [0.223, 5.993, 9.666], [1.729, 3.535, 10.206], [1.729, 0.461, 10.206], [4.628, 3.555, 10.832], [4.596, 0.476, 10.781], [3.124, 5.977, 11.324], [0.305, 1.975, 11.808], [2.909, -0.019, 11.888], [2.916, 3.991, 11.921], [5.51, 5.958, 11.965], [2.638, 1.99, 12.423], [1.154, 4.388, 13.046], [1.098, 7.596, 12.915], [4.044, 4.363, 13.676], [4.069, 7.56, 13.584], [5.505, 1.995, 14.096], [2.765, 6.055, 14.798], [0.091, 8.022, 14.684], [0.089, 3.948, 14.764], [3.199, 1.969, 14.586], [6.072, 5.997, 15.17], [1.818, 3.383, 15.798], [1.965, 0.27, 15.418], [2.867, 2.445, 17.285], [1.546, 0.313, 17.235], [2.604, 6.001, 17.661], [1.125, 4.017, 17.479], [-0.434, 2.045, 17.469], [3.997, 0.089, 17.439], [-0.056, 6.257, 17.078], [4.396, 4.251, 17.331], [3.949, 1.684, 19.18], [2.517, -0.288, 19.195], [4.334, 5.888, 19.068], [2.847, 3.9, 19.096], [1.402, 1.871, 19.038], [-0.002, -0.138, 18.99], [1.005, 5.676, 19.137], [-0.35, 3.678, 19.196], [2.656, 2.364, 20.964], [1.217, 0.366, 20.964], [2.656, 6.359, 20.964], [1.217, 4.362, 20.964], [-0.222, 2.364, 20.964], [4.095, 0.366, 20.964], [-0.222, 6.359, 20.964], [4.095, 4.362, 20.964], [4.095, 2.364, 22.983], [2.656, 0.366, 22.983], [4.095, 6.359, 22.983], [2.656, 4.362, 22.983], [1.217, 2.364, 22.983], [-0.222, 0.366, 22.983], [1.217, 6.359, 22.983], [-0.222, 4.362, 22.983]]}, "structure_relaxed_by_DFT": {"cell_angstrom": [[5.755, 0.0, 0.0], [0.0, 7.991, 0.0], [0.0, 0.0, 28.483]], "elements": ["O", "O", "O", "Ca", "Zr", "Zr", "Ca", "O", "O", "O", "O", "O", "O", "Ca", "Zr", "Zr", "Ca", "O", "O", "O", "O", "O", "O", "Ca", "Zr", "Zr", "Ca", "O", "O", "O", "O", "O", "O", "Ca", "Zr", "Zr", "Ca", "O", "O", "O", "Fe", "Fe", "Fe", "Fe", "Fe", "Fe", "Fe", "Fe", "Fe", "Fe", "Fe", "Fe", "Fe", "Fe", "Fe", "Fe", "Fe", "Fe", "Fe", "Fe", "Fe", "Fe", "Fe", "Fe", "Fe", "Fe", "Fe", "Fe", "Fe", "Fe", "Fe", "Fe"], "positions_angstrom": [[4.909, 3.932, 5.5], [4.909, 0.064, 5.5], [2.657, 5.993, 5.687], [0.242, 1.998, 6.229], [3.162, 7.918, 6.335], [3.162, 4.067, 6.335], [0.3, 5.993, 6.01], [2.628, 1.997, 6.313], [1.221, 4.354, 7.431], [1.222, 7.632, 7.431], [3.927, 4.357, 8.133], [3.927, 7.628, 8.133], [5.479, 1.998, 8.465], [2.573, 5.993, 9.084], [0.063, 0.003, 9.065], [0.062, 3.992, 9.065], [3.201, 1.997, 9.221], [0.223, 5.993, 9.666], [1.729, 3.535, 10.206], [1.729, 0.461, 10.206], [4.62, 3.54, 10.812], [4.627, 0.462, 10.781], [3.142, 5.971, 11.321], [0.319, 1.999, 11.781], [2.929, -0.01, 11.878], [2.913, 3.986, 11.906], [5.518, 5.999, 11.958], [2.636, 1.983, 12.406], [1.134, 4.379, 13.022], [1.182, 7.529, 12.952], [3.949, 4.33, 13.708], [4.087, 7.551, 13.564], [5.47, 1.979, 14.005], [2.656, 6.093, 14.634], [0.081, 8.044, 14.659], [0.002, 3.966, 14.711], [3.133, 1.985, 14.59], [6.074, 5.976, 15.148], [1.523, 3.146, 15.888], [1.956, 0.255, 15.525], [2.888, 2.383, 17.405], [1.392, 0.314, 17.334], [2.958, 6.366, 17.549], [1.517, 4.406, 17.424], [-0.02, 2.383, 17.31], [4.399, 0.382, 17.385], [-0.064, 6.28, 17.148], [4.283, 4.337, 17.482], [4.343, 2.35, 19.4], [2.896, 0.356, 19.396], [4.359, 6.341, 19.423], [2.884, 4.351, 19.46], [1.438, 2.336, 19.402], [0.018, 0.346, 19.399], [1.437, 6.352, 19.396], [0.033, 4.349, 19.417], [2.895, 2.355, 21.431], [1.456, 0.357, 21.431], [2.895, 6.35, 21.431], [1.456, 4.353, 21.431], [0.017, 2.355, 21.431], [4.334, 0.357, 21.431], [0.017, 6.35, 21.431], [4.334, 4.353, 21.431], [4.334, 2.355, 23.449], [2.895, 0.357, 23.449], [4.334, 6.35, 23.449], [2.895, 4.353, 23.449], [1.456, 2.355, 23.449], [0.017, 0.357, 23.449], [1.456, 6.35, 23.449], [0.017, 4.353, 23.449]]}, "notes_on_the_results": {"warnings": ["The ceramic's top, from which the height is taken, is at its highest O, and 0.39 Å above the bare face's. Of the atoms in its outer 1 Å, 1 of 4 O has risen by 0.39 Å, 2 of 4 O have sunk by 0.16 to 0.68 Å and 2 of 2 Ca have sunk by 0.18 to 0.35 Å. The rest have kept their heights within 0.1 Å."]}, "run_times": ["search of a film's placings with PET-MAD (72 atoms): 109 s on 16 vCPUs (AMD EPYC).", "r²SCAN+rVV10 relaxation of a slab, 7 runs (32 to 72 atoms): 31 to 1,280 s each on 16 vCPUs (AMD EPYC, Intel Xeon).", "r²SCAN+rVV10 levels of a slab (72 atoms): 107 s on 16 vCPUs (AMD EPYC)."]}